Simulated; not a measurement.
{"formula": "CmZr2F12", "space_group": "C2/m", "property": "relaxed structure and formation energy", "method": {"name": "r²SCAN", "program": "dft", "known_error": "On compounds of Pa to Cm in our tests, with or without rVV10, it missed over 50 measured formation enthalpies by 0.07 to 0.08 eV per atom and 147 volumes by 2.2% on average."}, "notes": ["DFT took every step of the relaxation. No distortion of lower symmetry was looked for, except any that an order of spins or orbitals brings, so the crystal may be unstable against one.", "The values with spin–orbit coupling rest on a further run, with no atom moved and the spins started along c. All the others leave it out. With Pa to Cm we haven't tested the coupling's effect on the formation energy against measurement, and it can differ much between functionals and between programs.", "The hull is built from a list of measured and predicted phases of these elements, in the same method. Most of those were relaxed by a learned potential and then loosely by DFT, which in a few left the potential's cell as it was.", "In our tests the cohesive energies of 22 transition metals missed by 0.4 eV per atom on average, and a compound carries its elements' errors in proportion.", "In our tests the cohesive energies of Th to Cm missed by up to 1 eV per atom.", "The density takes Cm's mass number as 247.", "The states at the Fermi level are averaged over about 0.1 eV.", "A label such as Zr1 counts that element's sites, in the structure's order.", "Our list of phases has no other structure of this formula, so none was compared.", "Nearly all the compounds of Cm from which the hull is built are copies of like elements' compounds, so a missing competing phase is likelier than usual.", "A partly filled 5f shell has several states in r²SCAN, and a calculation can end in one that is up to 0.1 eV per atom above the lowest, with another gap and another ranking of the magnetic orders.", "The moments on curium are the spins alone, without the orbital moment, which opposes the spin and is usually as large or larger. The real moments on curium, and their order, may be quite different, or they may vanish.", "Curium has no stable isotope, so this crystal is radioactive.", "r²SCAN can choose the wrong magnetic order in a metal."], "structure": {"cell": {"a": 12.504, "b": 10.318, "c": 7.84, "beta": 128.34}, "sites": [["Cm", "4g", 0, 0.2214, 0], ["Zr", "4i", 0.1902, 0, 0.5692], ["Zr", "4i", 0.3499, 0, 0.2218], ["F", "2a", 0, 0, 0], ["F", "2c", 0, 0, 0.5], ["F", "4h", 0, 0.3846, 0.5], ["F", "4i", 0.2234, 0, 0.861], ["F", "4i", 0.2924, 0, 0.4333], ["F", "8j", 0.0644, 0.3713, 0.8661], ["F", "8j", 0.0797, 0.139, 0.3299], ["F", "8j", 0.1818, 0.3472, 0.2779], ["F", "8j", 0.2083, 0.1446, 0.1086]], "relaxed_in": "r²SCAN", "before_relaxation": {"source": "a guess, made by putting other elements into another crystal's structure, with its cell estimated from like compounds, by learned potentials and a fit to DFT's volumes", "space_group": "C2/m", "cell": {"a": 12.456, "b": 10.363, "c": 7.814, "beta": 128.14}, "sites": [["Cm", "4g", 0, 0.221, 0], ["Zr", "4i", 0.1901, 0, 0.569], ["Zr", "4i", 0.3502, 0, 0.2222], ["F", "2a", 0, 0, 0], ["F", "2c", 0, 0, 0.5], ["F", "4h", 0, 0.3865, 0.5], ["F", "4i", 0.2217, 0, 0.8613], ["F", "4i", 0.2923, 0, 0.4332], ["F", "8j", 0.0676, 0.3678, 0.8687], ["F", "8j", 0.0802, 0.142, 0.3332], ["F", "8j", 0.1797, 0.3496, 0.275], ["F", "8j", 0.2081, 0.1461, 0.1105]]}}, "values": {"formation_energy_eV_per_atom": -3.831, "energy_above_hull_meV_per_atom": 15, "cohesive_energy_eV_per_atom": 5.54, "band_gap_eV": 0.0, "states_at_fermi_level_per_eV_per_atom": 0.35, "unenhanced_sommerfeld_coefficient_mJ_per_K2_per_mol_of_atoms": 0.82, "density_g_per_cm3": 5.5, "volume_Å3_per_atom": 13.22, "magnetic_order": "ferromagnetic", "kind_of_order_is_decided_in_this_method": true, "net_moment_μB_per_formula_unit": 6.0, "formation_energy_with_spin_orbit_eV_per_atom": -3.85, "band_gap_with_spin_orbit_eV": 0.0, "states_at_fermi_level_with_spin_orbit_per_eV_per_atom": 0.36, "dimensions_of_bonding": 3, "is_polar": false, "nearest_neighbours_Å": {"Zr–F": 2.03, "Cm–F": 2.28}, "neighbours": {"Cm": "9 F (5 at 2.28, 2 at 2.32 and 2 at 2.34 Å)", "Zr1": "7 F at 2.03 to 2.11 Å", "Zr2": "8 F at 2.05 to 2.23 Å", "F1": "2 Cm at 2.28 Å (180° apart)", "F2, F4 and F5": "2 Zr at 2.06 to 2.23 Å (155 to 180° apart)", "F3": "2 Zr at 2.15 Å (113° apart)", "F6, F7, F8 and F9": "1 Zr at 2.03 to 2.07 Å and 1 Cm at 2.28 to 2.34 Å"}, "shortest_distances_of_other_pairs_Å": {"Zr–Zr": 3.58}, "lowest_mixture_of_other_formulas": [{"formula": "ZrF4", "space_group": "P2_1/c", "share_of_atoms": 0.667, "formation_energy_eV_per_atom": -4.045, "structure_is_from": "the Materials Project"}, {"formula": "Cm4F15", "space_group": "R-3c", "share_of_atoms": 0.317, "formation_energy_eV_per_atom": -3.625, "structure_is_by_analogy": true}, {"formula": "F2", "space_group": "C2/c", "share_of_atoms": 0.017, "formation_energy_eV_per_atom": -0.048, "structure_is_from": "the Materials Project"}], "energy_above_that_mixture_meV_per_atom": 15}, "notes_on_the_results": {"notes": ["Through its 9 F, Cm shares corners with 1 Cm and 8 Zr. Through its 7 F, Zr1 shares corners with 4 Cm and 3 Zr. Through its 8 F, Zr2 shares an edge with 1 Zr, and corners with 4 Cm and 2 Zr.", "The formation energy is relative to antiferromagnetic distorted double hcp Cm, ω-Zr (lower in r²SCAN than its usual form) and F₂ molecules.", "The relaxed crystal is itself among the listed phases, one built by analogy with a form of ThZr₂F₁₂.", "Its Fermi level lies about 0.3 eV below a gap of about 3.1 eV, with 2 holes between them for every 30 atoms. r²SCAN puts the filled 5f levels of curium too high and the empty ones too low, which can close a gap, and then makes its magnetic order unreliable. Such salts are usually insulators, so the real crystal may well have a gap."]}, "run_times": {"relaxation_and_ground_state": ["r²SCAN single point, 19 runs (spin-polarised): from 29 s (30 atoms, 3×3×3 k-mesh) to 4.8 min (60 atoms, 128 k-points) on 16 vCPUs (Intel Xeon), summing to 31 min.", "r²SCAN relaxation (30 atoms, 96 k-points, spin-polarised, 8 steps): 6.0 min on 16 vCPUs (Intel Xeon).", "r²SCAN single point with band energies, 2 runs (30 atoms, 256 k-points, spin-polarised): 3.6 min (bands at 50 k-points) and 6.6 min (bands at 185 k-points) on 16 vCPUs (Intel Xeon).", "r²SCAN single point with density of states (30 atoms, 45 k-points, 360-point k-mesh for the density of states, spin-polarised): 1.9 min on 16 vCPUs (Intel Xeon).", "r²SCAN+SOC single point with density of states (30 atoms, 45 k-points, 360-point k-mesh for the density of states): 17 min on 16 vCPUs (Intel Xeon).", "Together these used 18 vCPU-hours."]}}